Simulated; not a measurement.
{"formula": "MgTaF6", "space_group": "C2/m", "property": "relaxed structure and formation energy", "method": {"name": "r²SCAN", "program": "dft", "known_error": "On oxides and halides in our tests, it missed measured formation enthalpies by 0.07 eV per atom and volumes by 1% on average. Its competing phases and elements may have used any of our builds. Put on one zero, their energies agreed within 0.13 meV per atom in nine of ten, but about one magnetic run in fifty ended in another state."}, "notes": ["A learned potential took the relaxation's first steps, and DFT finished it. No distortion of lower symmetry was looked for, except any that an order of spins or orbitals brings, so the crystal may be unstable against one.", "The values with spin–orbit coupling rest on a further run, with no atom moved and the spins started along c. All the others leave it out.", "The hull is built from a list of measured and predicted phases of these elements, in the same method. Most of those were relaxed by a learned potential and then loosely by DFT, which in a few left the potential's cell as it was.", "In our tests the cohesive energies of 22 transition metals missed by 0.4 eV per atom on average, and a compound carries its elements' errors in proportion.", "A label such as F1 counts that element's sites, in the structure's order.", "The formation energy is relative to hcp Mg, bcc Ta and F₂ molecules.", "The magnetic orders were compared without spin–orbit coupling, which is strong on Ta, and can change which is lowest.", "r²SCAN can choose the wrong magnetic order, or give one to a crystal that really has none."], "caution": "Some of these results are doubtful; see the notes after them.", "values": {"formation_energy_eV_per_atom": -3.476, "energy_above_hull_meV_per_atom": 74, "cohesive_energy_eV_per_atom": 5.34, "band_gap_eV": 0.97, "gap_is_direct": false, "least_direct_gap_eV": 1.05, "density_g_per_cm3": 4.57, "volume_Å3_per_atom": 14.51, "magnetic_order": "ferromagnetic", "kind_of_order_is_decided_in_this_method": false, "net_moment_μB_per_formula_unit": 1.0, "formation_energy_with_spin_orbit_eV_per_atom": -3.475, "band_gap_with_spin_orbit_eV": 0.9, "dimensions_of_bonding": 3, "is_polar": false, "nearest_neighbours_Å": {"Mg–F": 1.98, "Ta–F": 1.98}, "neighbours": {"Mg": "6 F at 1.98 Å [MgF₆ octahedron]", "Ta": "6 F at 1.98 Å [TaF₆ octahedron, angles 83 to 97°]", "F1": "1 Mg at 1.98 Å and 1 Ta at 1.98 Å", "F2": "1 Mg at 1.98 Å and 1 Ta at 1.98 Å"}, "shortest_distances_of_other_pairs_Å": {"Mg–Ta": 3.88}, "lowest_mixture_of_other_formulas": [{"formula": "MgTa2F12", "space_group": "P-1", "share_of_atoms": 0.75, "formation_energy_eV_per_atom": -3.582, "structure_is_by_analogy": true}, {"formula": "MgF2", "space_group": "P4_2/mnm", "share_of_atoms": 0.225, "formation_energy_eV_per_atom": -3.835, "structure_is_from": "the Materials Project"}, {"formula": "Ta", "space_group": "P-42_1m", "share_of_atoms": 0.025, "formation_energy_eV_per_atom": -0.01, "lies_below_the_elements_reference": true, "structure_is_from": "the Materials Project"}], "energy_above_that_mixture_meV_per_atom": 74}, "structure": {"cell": {"a": 8.987, "b": 5.749, "c": 5.218, "beta": 120.56}, "sites": [["Mg", "2a", 0, 0, 0], ["Ta", "2d", 0, 0.5, 0.5], ["F", "4i", 0.2453, 0, 0.3213], ["F", "8j", 0.0485, 0.2436, 0.7852]], "relaxed_in": "r²SCAN", "before_relaxation": {"source": "a guess, made by putting other elements into a structure that a learned potential had relaxed, and scaling its cell", "space_group": "Fm-3m", "cell": {"a": 8.03}, "sites": [["Mg", "4a", 0, 0, 0], ["Ta", "4b", 0.5, 0.5, 0.5], ["F", "24e", 0.2496, 0, 0]]}}, "notes_on_the_results": {"notes": ["Another state ties with parallel spins, which are shown by convention.", "The crystal's relaxation began in space group Fm-3m with 8 atoms in the primitive cell, and didn't keep that symmetry.", "Through its 6 F, Mg shares corners with 6 Ta. Through its 6 F, Ta shares corners with 6 Mg.", "Another structure of this formula, one built by analogy with a form of MgVF₆, in space group P-1, lies 2 meV per atom below the crystal, which counts as a tie, and its volume is about 4% smaller.", "The magnetic order is undecided, since the lowest states are too close to rank with confidence.", "The gap depends on the order: in r²SCAN and on the same k-points, another state, with opposed spins and no net moment, has a gap that is 0.06 eV wider.", "The band gap is indirect, from a point near k = (0, 0.42, 0.5) to Γ. Both edges of the gap belong to the majority spin. The least direct gap within one spin lies at the zone-boundary point k = (0.5, 0.5, −0.5). Here k is in the reciprocal axes of the conventional cell.", "Without a U, the gap in r²SCAN of a compound with moments on an open d shell can be several times too narrow."]}, "run_times": {"relaxation_and_ground_state": ["The learned potential PET-MAD, first guess at the structure, which DFT may not use (8 atoms): 14 s on 4 vCPUs (AMD EPYC).", "r²SCAN single point, 7 runs (spin-polarised): from 6 s (8 atoms, 6×6×6 k-mesh, light settings) to 17 s (8 atoms, 9×9×9 k-mesh) on 4 vCPUs (AMD EPYC), summing to 74 s.", "r²SCAN relaxation (8 atoms, 7×7×7 k-mesh, spin-polarised, 4 steps): 30 s on 4 vCPUs (AMD EPYC).", "r²SCAN single point, 6 runs: from 6 s (8 atoms, 6×6×6 k-mesh, light settings) to 19 s (16 atoms, 150 k-points, spin-polarised) on 4 vCPUs (AMD EPYC), summing to 71 s.", "r²SCAN single point, 5 runs (spin-polarised): from 9 s (8 atoms, 7×7×7 k-mesh) to 33 s (32 atoms, 128 k-points, light settings) on 16 vCPUs (AMD EPYC), summing to 1.9 min.", "r²SCAN relaxation, 3 runs (spin-polarised): from 11 s (16 atoms, 72 k-points, 6 steps) to 63 s (32 atoms, 48 k-points, 15 steps) on 16 vCPUs (AMD EPYC), summing to 87 s.", "r²SCAN relaxation (8 atoms, 144 k-points, spin-polarised, 7 steps): 20 s on 4 vCPUs (AMD EPYC).", "r²SCAN single point with band energies, 2 runs (8 atoms, 7×7×7 k-mesh, spin-polarised): 8 s (bands at 32 k-points) and 19 s (bands at 284 k-points) on 16 vCPUs (AMD EPYC).", "r²SCAN single point with band energies (8 atoms, 105 k-points, bands at 16 k-points, spin-polarised): 13 s on 4 vCPUs (AMD EPYC).", "r²SCAN+SOC single point with band energies (8 atoms, 105 k-points, bands at 16 k-points): 39 s on 16 vCPUs (AMD EPYC).", "Together these used 86 vCPU-minutes."]}}